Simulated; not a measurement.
{"formula": "Ba4As2S", "space_group": "I-42d", "property": "Pockels effect", "method": {"name": "r²SCAN perturbation theory for χ⁽²⁾, the Raman tensors and the Born charges, and r²SCAN+rVV10 finite displacements for the vibrations at Γ, in a clamped cell at 0 K and at low optical frequency", "program": "The DFT code, with our own scripts for combining those by Veithen, Gonze and Ghosez's formula", "known_error": "In our tests on three crystals whose gaps in r²SCAN are under 1.5 eV, CdSe's r was 0.9 times the measured one, GaAs's 1.4 times, and CuCl's had the wrong sign."}, "notes": ["r is in Voigt's notation, with x, y and z along a, b and c. Symmetry gives the entries that aren't listed, and all change sign in the inverted crystal.", "Each largest value is over all polarisations of the light and directions of the field. The field's sense, which isn't given, is the one that makes r positive, and its parts' signs follow that.", "A field E changes the refractive index n by −n³rE/2.", "A direction in square brackets is a lattice vector's.", "The remaining notes are on the crystal's structure and ground state.", "The gap in r²SCAN+rVV10 is typically 20 to 30% too narrow, by our tests."], "values": {"largest_r_pm_per_V": 1.89, "largest_n3r_pm_per_V": 38.6, "largest_n3r_over_the_permittivity_along_the_field_pm_per_V": 1.79, "of_the_largest_r": {"light_polarised": "along [111]", "field": "along [111]", "electrons_part_pm_per_V": 0.98, "ions_part_pm_per_V": 0.91, "clamped_permittivity_along_the_field": 22.4, "vibrations_that_give_most": [{"frequency_cm-1": 66, "part_pm_per_V": 0.46, "kinetic_energy": "78% on Ba and 15% on S"}, {"frequency_cm-1": 78, "part_pm_per_V": 0.3, "kinetic_energy": "82% on Ba and 17% on As"}]}, "of_the_largest_n3r_over_the_permittivity": {"light_polarised": "at θ = 49° from z and φ = 45° from x", "field": "at θ = 70° from z and φ = 45° from x", "refractive_index": 2.739, "r_pm_per_V": 1.84, "electrons_part_pm_per_V": 0.95, "ions_part_pm_per_V": 0.89, "clamped_permittivity_along_the_field": 21.2, "vibrations_that_give_most": [{"frequency_cm-1": 78, "part_pm_per_V": 0.37, "kinetic_energy": "82% on Ba and 17% on As"}, {"frequency_cm-1": 66, "part_pm_per_V": 0.24, "kinetic_energy": "78% on Ba and 15% on S"}]}, "r_pm_per_V": {"r63": -1.64, "r41": -1.63}, "electrons_parts_pm_per_V": {"r63": -0.87, "r41": -0.84}, "ions_parts_pm_per_V": {"r63": -0.76, "r41": -0.8}, "refractive_indices_for_light_polarised": {"across c": 2.714, "along c": 2.773}}, "structure": {"cell": {"a": 9.819, "c": 9.806}, "sites": [["Ba", "16e", 0.0692, 0.1837, 0.3083], ["As", "8d", 0.3729, 0.25, 0.125], ["S", "4a", 0, 0, 0]], "relaxed_in": "r²SCAN+rVV10", "starting_structure": "a guess, made by putting other elements into another crystal's structure, and relaxing or resizing it with learned potentials"}, "ground_state": {"method": "r²SCAN+rVV10", "program": "dft", "energy_above_hull_meV_per_atom": 0, "magnetic_order": "none"}, "notes_on_the_results": {"notes": ["The electrons' response keeps r²SCAN's own gap, which is about 1.5 eV on its k-mesh, though a mesh can miss the band edges. The cell is clamped, as above its acoustic resonances, so the part that a piezoelectric strain adds is left out.", "The product n³r is largest for about the same light and field as r."]}, "run_times": {"this_property": ["r²SCAN DFPT Raman tensors and χ⁽²⁾ with their ground state (14 atoms, 3×3×3 k-mesh, 5×5×5 k-mesh for the density and further k-points of its own for the field's response): 7.8 min on 16 vCPUs (Intel Xeon).", "r²SCAN+rVV10 finite-difference Γ-point phonons with their ground state (14 atoms, 4×4×4 k-mesh): 1.8 min on 16 vCPUs (AMD EPYC).", "r²SCAN DFPT permittivity and Born charges with their ground state (14 atoms, 4×4×4 k-mesh, further k-points of its own for the field's response): 33 s on 16 vCPUs (AMD EPYC).", "Together these used 2.7 vCPU-hours."]}}